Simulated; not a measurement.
{"formula": "AlSnSbO6", "space_group": "P-31c", "property": "point defect", "of": {"defect": "W on Sb's site"}, "method": {"name": "r²SCAN supercell at one k-point, searched from several starting structures in PBEsol, relaxed in VASP, given its energies by single points in our DFT code, corrected for its size, and set against HSE06's band edges", "program": "VASP 6.6.1 for the supercells' structures, with our DFT code for their energies, our DFT code for the band edges and the permittivity, and pydefect 0.10.1 for the correction", "known_error": "Twenty donors' levels were 0.15 eV from measured ones on average, but the seven deeper than 0.1 eV were 0.4 off and the worst 1.4; formation energies were 0.5 eV off for Schottky and Frenkel pairs, nearly all in halides, and a like calculation of neutral oxygen vacancies was 0.8 eV off. All those tests but the oxygen vacancies' had VASP's energies for the supercells, and not our DFT code's. The cells weren't relaxed again in our DFT code, which would usually change the energies only slightly. A capture's relaxation and emission peak are more sensitive to that."}, "notes": ["Charges from +1 to −1 were calculated, in a supercell of 72 atoms whose images lie 10.0 Å apart. There, at one mean-value k-point, away from Γ, VASP relaxed eleven defect structures with PBEsol, and then, with r²SCAN, the best at each charge that the defect held. A relaxation stops, often at its first step in the second functional, once it is predicted to gain under 4 meV more in the first or 8 meV in the second, and that gain is counted. One that runs out of steps may have up to 50 meV left. The size correction (after Kumagai and Oba) uses a static permittivity of 10.7 to 12.3 by axis.", "Spin–orbit coupling is left out, though it is strong in the 5d shell of W, so any level or spin that involves that shell is less sure.", "The remaining notes are on the crystal's structure and ground state.", "The gap in r²SCAN is typically 20 to 30% too narrow, by our tests."], "caution": "Some of these results are doubtful; see the notes after them.", "values": {"host_band_gap_eV": 3.56, "stable_charges": [1, 0], "further_charges_may_be_stable": true, "transition_levels": [{"charges": "+1/0", "above_valence_band_eV": 3.15, "below_conduction_band_eV": 0.41, "kind": "electron localised at the defect"}], "formation_energy_with_fermi_level_at_valence_band_top_eV": {"+1": -2.63, "0": 0.52}, "formation_energy_with_fermi_level_in_mid_gap_eV": -0.85, "growth_for_these_energies": {"favours_the_defect": "most", "chemical_potentials_from_elements_at_0_K_eV": {"W": -3.27, "Sb": -0.62}, "in_equilibrium_with": ["the phases into which the crystal would decompose, in its place", "solid AlSbO₄ from OQMD", "solid Al₂O₃ from the Materials Project", "solid WO₃ from the Materials Project", "solid WSb₂O₆"]}, "unpaired_electrons": {"+1": 0, "0": 1}, "capture_of_a_carrier": {"charge_before": 0, "captures": "hole", "zero_phonon_line_eV": 3.15, "relaxation_energy_eV": 0.74, "mean_phonon_energy_meV": 87, "huang_rhys_factor": 8.5, "classical_barrier_to_nonradiative_capture_eV": 1.95, "emission_peak_if_radiative_eV": 2.41, "emission_width_at_300_K_eV": 0.62}}, "structure": {"cell": {"a": 4.997, "c": 8.867}, "sites": [["Al", "2c", "1/3", "2/3", 0.25], ["Sn", "2b", 0, 0, 0], ["Sb", "2d", "2/3", "1/3", 0.25], ["O", "12i", 0.0113, 0.3521, 0.1323]], "relaxed_in": "r²SCAN", "starting_structure": "a calculated one from the Alexandria database"}, "ground_state": {"method": "r²SCAN", "program": "our DFT code", "energy_above_hull_meV_per_atom": 42, "magnetic_order": "none"}, "notes_on_the_results": {"notes": ["Aligned by the mean electrostatic potential, HSE06's valence-band top lies 0.89 eV below r²SCAN's, and its conduction-band bottom 0.17 eV above r²SCAN's, whose gap is 2.49 eV with the supercell's settings. These values leave out spin–orbit coupling, which hardly changes the ground state's gap. Unless it is said below, a deep level stays put while those edges move, so its depth changes by that edge's shift.", "The formation energies and levels are from single points in our DFT code with r²SCAN, at the same k-point, on the structures that VASP relaxed: the perfect cell's and the defect's at charges of +1, 0 and −1, and also as the trapped electron distorts it. The elements' energies are our DFT code's too, as the chemical potentials are. The structures, the spins, the orbitals that decide which states count and the relaxation that follows a capture are VASP's. So are r²SCAN's own gap and band edges above, and the energy by which the perfect crystal traps a carrier, which therefore compares only roughly with the energies here.", "At the level (+1/0) the electron is localised on a single W (one with 6 O neighbours). Its energy is taken from the orbital that it fills, in the distorted cell with that orbital empty, since r²SCAN would spread it out, and moves with the conduction-band bottom from r²SCAN to HSE06. It isn't known whether the defect can turn negative, since no starting structure put a second electron into the first one's distortion.", "At a charge of +1, it has 6 O at 1.92 Å, where Sb had 6 O at 1.98 Å. At a charge of 0 the defect has the localised electron. 69% of its orbital is on one W, with 12% in all on two O nearby. The W's 6 bonds to O, of 1.92 Å, lengthen by between 0.01 and 0.06 Å.", "These energies put the crystal 42 meV per atom above its competing phases of other formulas, so it is taken as level with them, which narrows the chemical potentials' range or fixes them.", "At a charge of 0 the defect can capture a hole from the valence-band top, which frees 3.15 eV. The atoms then move, by 1.0 amu^½ Å in mass-weighted distance, and give 0.74 eV to phonons, so the emission peaks at 2.41 eV. Of that relaxation, 0.36 eV is the correction for the cell's size, mostly for the ions' polarisation beyond it. The motion and its forces are only those within the cell. By the forces that set off that motion, the phonons' mean energy is 87 meV, and so the Huang–Rhys factor is 8.5. That makes the band 0.60 eV wide at half its height in the cold, and 0.62 eV at 300 K. The two states' parabolas cross 2.0 eV up, which is the classical barrier to capture without light. Any error in HSE06's gap passes into these energies. Stiff modes rule the phonons' mean energy, so the Huang–Rhys factor is a lower bound. This isn't the light of a transition within W's own d or f shells, which wasn't calculated. The hole is taken from its band's edge, though by this method it first traps itself in this crystal, by 0.66 eV, which would lower the zero-phonon line by as much. In our tests in GaN, this method's emission peaks were 0.15 to 0.9 eV too low.", "Where W has a partly filled d or f shell, its levels are less sure, since r²SCAN misplaces such a shell. At a charge of −1 the extra electrons spread widely from each of the search's usual starting structures that settled in PBEsol, whose conduction band lies too low. So four distorted starting structures were relaxed again at a k-point where that band lies 1.01 eV higher. None gave a settled structure with those electrons localised in the gap. A DX centre isn't ruled out.", "O₂ is taken as no richer than at 1000 K and 1 bar, and all else is at 0 K. With the Fermi level less than 2.63 eV above the valence-band top its energy is below zero, so it would form until it had pushed the Fermi level back.", "Only the nearest neighbours are listed, so longer bonds may be left out. HSE06 often makes so wide a gap too narrow, by a few tenths of an eV or, in the widest, by over 2 eV, so levels may lie further from one edge or both than is given, and one just inside the true gap may be missed. The edges' error also passes into the formation energies of charged states, and of those with a shallow or localised carrier."]}, "run_times": {"this_property": ["Our DFT code, r²SCAN single point (18 atoms, 75 k-points): 11 s on 4 vCPUs (Intel Xeon).", "Our DFT code, HSE06 single point with band energies (18 atoms, 75 k-points, bands at 1 k-point): 76 s on 16 vCPUs (Intel Xeon).", "Our DFT code, r²SCAN single point with band energies (18 atoms, 144 k-points, bands at 4 k-points): 13 s on 4 vCPUs (Intel Xeon).", "Our DFT code, r²SCAN DFPT Γ-point phonons, permittivity and Born charges with their ground state (18 atoms, 75 k-points, further k-points of its own for the field's response): 55 s on 16 vCPUs (Intel Xeon).", "pydefect, finite-size charge corrections, 16 runs: 2 to 3 s each on 4 vCPUs (Intel Xeon), summing to 33 s.", "Our DFT code, r²SCAN single point, 5 runs (72 atoms, 1 k-point): from 11 s to 1.8 min (charged cell) on 4 vCPUs (Intel Xeon), summing to 3.4 min.", "Our DFT code, r²SCAN single point with band energies (18 atoms, 144 k-points, bands at 14 k-points): 26 s on 4 vCPUs (Intel Xeon).", "Its runs, timed or not, include those on the perfect crystal, and any on an element, but not those behind its hull of competing phases."]}}